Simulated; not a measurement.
{"formula": "ScCu4In", "space_group": "F-43m", "property": "surface energy and work function", "of": {"face": "(1 1 0)", "terminations": ["2 Cu, with ScCu2In at 1.24 Å beneath it as cut", "ScCu2In, with 2 Cu at 1.24 Å beneath it as cut"]}, "method": {"name": "r²SCAN on a slab", "program": "dft", "known_error": "In our r²SCAN tests, work functions were 0.2 eV too low on average and up to 0.7 (37 faces of 16 crystals), and five elements' mean surface energies within 21% of measurement; compounds' are untested."}, "notes": ["The surface stress is rough: in our test on one face of a metal, it went from 0.8 to 1.9 N/m with the mesh and the thickness.", "The cut breaks 20.1 Cu–In (2.91 Å), 20.1 Sc–Cu (2.91 Å), 17.2 Cu–Cu (2.48 Å) and 5.7 Sc–In (3.04 Å) bonds per nm², for the two new faces together.", "The slab's two sides differ, so its energy and stress are their means, and any pair of numbers is in the order of the terminations.", "The slab is bare and stoichiometric. A learned potential (PET-OMat) chose its cut and starting positions, from which r²SCAN relaxed it, with its middle held. A reconstruction may have been missed, and no other thickness was tried."], "values": {"mean_surface_energy_J_per_m2": 1.74, "work_function_eV": [4.34, 4.02], "mean_tensile_surface_stress_averaged_over_directions_N_per_m": 1.0, "outer_atoms_move_out_from_slab_middle_A": [{"Cu": -0.16}, {"Sc": -0.12, "Cu": -0.18, "In": 0.03}]}, "structure": {"cell": {"a": 7.014}, "sites": [["Sc", "4a", 0, 0, 0], ["Cu", "16e", 0.6252, 0.6252, 0.6252], ["In", "4c", 0.25, 0.25, 0.25]], "relaxed_in": "r²SCAN", "starting_structure": "a calculated one from the Materials Project", "slab": {"atoms": 30, "thickness_A": 12.4, "surface_cell": {"a": 4.96, "b": 7.01, "gamma": 90.0}}}, "ground_state": {"method": "r²SCAN", "program": "dft", "energy_above_hull_meV_per_atom": 0, "magnetic_order": "none"}, "notes_on_the_results": {"notes": ["Another cut of this face gives 1.68 J/m²."]}, "run_times": {"this_property": ["The learned potential PET-OMat, first guess at the structure, which DFT may not use (6 atoms): 12 s on 4 vCPUs (AMD EPYC).", "The learned potential PET-OMat, screening and relaxations of candidate slabs, 3 runs (at most 112 atoms): from 34 s (1 face) to 1.7 min (7 faces) on 16 vCPUs, summing to 2.8 min.", "r²SCAN relaxation in a fixed cell, 6 runs (cell with vacuum, 4 steps): from 23 s (24 atoms, 64 k-points) to 63 s (30 atoms, 48 k-points) on 16 vCPUs, summing to 4.6 min.", "r²SCAN single point, 7 runs: from 29 s (24 atoms, 121 k-points, cell with vacuum) to 70 s (30 atoms, 88 k-points, cell with vacuum) on 16 vCPUs (AMD EPYC), summing to 5.5 min.", "r²SCAN single point, 3 runs (6 atoms): from 72 s (2,057 k-points) to 2.6 min (2,376 k-points) on 4 vCPUs (AMD EPYC), summing to 5.2 min.", "Together these used 3.8 vCPU-hours.", "These runs were for 6 cuts of its faces together."]}}